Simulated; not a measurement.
{"formula": "CsLa3CCl6", "space_group": "C2/m", "property": "relaxed structure and formation energy", "method": {"name": "r²SCAN+rVV10", "program": "dft"}, "notes": ["A learned potential took the relaxation's first steps, and DFT finished it. No distortion of lower symmetry was looked for, except any that an order of spins or orbitals brings, so the crystal may be unstable against one.", "The hull is built from a list of measured and predicted phases of these elements, in the same method. Most of those were relaxed by a learned potential and then loosely by DFT, which in a few left the potential's cell as it was.", "A label such as La1 counts that element's sites, in the structure's order."], "caution": "Some of these results are doubtful; see the notes after them.", "values": {"formation_energy_eV_per_atom": -2.353, "energy_above_hull_meV_per_atom": 0, "cohesive_energy_eV_per_atom": 4.99, "band_gap_eV": 0.35, "gap_is_direct": false, "least_direct_gap_eV": 0.51, "density_g_per_cm3": 3.96, "volume_Å3_per_atom": 29.5, "magnetic_order": "none", "dimensions_of_bonding": 3, "is_polar": false, "nearest_neighbours_Å": {"C–C": 1.43, "La–C": 2.35, "La–Cl": 2.86, "Cs–Cl": 3.53}, "neighbours": {"Cs": "10 Cl at 3.53 to 3.88 Å", "La1": "1 C at 2.35 Å and 6 Cl (4 at 2.93 and 2 at 3.17 Å)", "La2 and La3": "2 C at 2.62 Å, 5 Cl at 2.86 to 3.02 Å and 2 La at 3.54 to 3.59 Å", "C": "1 C at 1.43 Å and 5 La (1 at 2.35 and 4 at 2.62 Å)", "Cl1 and Cl2": "3 La at 2.86 to 3.02 Å and 2 Cs at 3.71 to 3.77 Å", "Cl3": "2 La at 2.87 and 2.93 Å (86° apart) and 2 Cs at 3.53 and 3.69 Å", "Cl4": "3 La (1 at 2.89, 1 at 2.93 and 1 at 3.17 Å) and 1 Cs at 3.88 Å"}, "lowest_mixture_of_other_formulas": [{"formula": "Cs2LaCl5", "space_group": "Pnma", "share_of_atoms": 0.364, "formation_energy_eV_per_atom": -2.646, "structure_is_from": "the Materials Project"}, {"formula": "La4C2Cl5", "space_group": "Immm", "share_of_atoms": 0.333, "formation_energy_eV_per_atom": -2.031, "structure_is_from": "the Materials Project"}, {"formula": "La3CCl5", "space_group": "C2/c", "share_of_atoms": 0.273, "formation_energy_eV_per_atom": -2.313, "structure_is_by_analogy": true}, {"formula": "LaCl", "space_group": "P6_3/mmc", "share_of_atoms": 0.03, "formation_energy_eV_per_atom": -1.954, "structure_is_by_analogy": true}], "energy_above_that_mixture_meV_per_atom": -24}, "structure": {"cell": {"a": 8.663, "b": 17.023, "c": 8.808, "beta": 91.96}, "sites": [["Cs", "4g", 0, 0.1588, 0], ["La", "4h", 0, 0.3203, 0.5], ["La", "4i", 0.2236, 0, 0.5808], ["La", "4i", 0.4123, 0, 0.2236], ["C", "4h", 0, 0.4581, 0.5], ["Cl", "4i", 0.0888, 0, 0.277], ["Cl", "4i", 0.2837, 0, 0.9028], ["Cl", "8j", 0.1112, 0.3331, 0.8164], ["Cl", "8j", 0.184, 0.1677, 0.6054]], "relaxed_in": "r²SCAN+rVV10", "before_relaxation": {"source": "a guess, made by putting other elements into another crystal's structure, and relaxing or resizing it with learned potentials", "space_group": "P-1", "cell": {"a": 8.753, "b": 8.92, "c": 9.555, "alpha": 88.66, "beta": 63.12, "gamma": 87.87}, "sites": [["Cs", "2i", 0.1551, 0.4986, 0.1864], ["La", "2i", 0.2266, 0.9163, 0.5004], ["La", "2i", 0.3216, 0.9997, 0.8592], ["La", "2i", 0.4108, 0.2714, 0.4985], ["C", "2i", 0.4582, 1, 0.5838], ["Cl", "2i", 0.0176, 0.894, 0.8378], ["Cl", "2i", 0.086, 0.2193, 0.5008], ["Cl", "2i", 0.2247, 0.3161, 0.833], ["Cl", "2i", 0.2903, 0.5945, 0.499], ["Cl", "2i", 0.3496, 0.8998, 0.1639], ["Cl", "2i", 0.4471, 0.6832, 0.8361]]}}, "notes_on_the_results": {"notes": ["With a gap as narrow as this crystal's, r²SCAN+rVV10 can put the wrong valley lowest, as it does in Ge.", "The crystal's relaxation began in space group P-1 with 22 atoms in the primitive cell, and ended within 0.03 Å of the higher symmetry of space group C2/m.", "Through its 1 C and 6 Cl, La1 shares edges with 6 La, and corners with 2 La. Through its 2 C and 5 Cl, La2 shares faces with 2 La, edges with 4 La, and corners with 4 La. Through its 2 C and 5 Cl, La3 shares faces with 2 La, edges with 4 La, and corners with 2 La. That count leaves out Cs.", "The formation energy is relative to bcc Cs, double hcp La, graphite and Cl₂ molecules.", "No other structure of this formula was found to lie lower.", "No moments survive from a start with parallel spins.", "The band gap is indirect, from the zone-boundary point k = (0.5, 0.5, −0.5) to the zone-boundary point k = (0.5, 0.5, 0). The least direct gap lies at the zone-boundary point k = (0.5, 0.5, −0.5). Here k is in the reciprocal axes of the conventional cell.", "In r²SCAN+rVV10, a gap as narrow as this crystal's is often half the real one, or less."], "on_the_method": {"known_error": "On compounds with a large volume per atom in our tests, it missed measured formation enthalpies by 0.06 eV per atom and volumes by 1.7% on average. Its competing phases and elements may have used any of our builds. Put on one zero, their energies agreed within 0.13 meV per atom in nine of ten, but about one magnetic run in fifty ended in another state."}}, "run_times": {"relaxation_and_ground_state": ["The learned potential PET-MAD, first guess at the structure, which DFT may not use (22 atoms): 15 s on 4 vCPUs (AMD EPYC).", "r²SCAN+rVV10 single point, 4 runs (22 atoms): from 13 s (3×3×3 k-mesh, light settings) to 50 s (96 k-points) on 16 vCPUs (Intel Xeon), summing to 1.8 min.", "r²SCAN+rVV10 relaxation, 2 runs (22 atoms): 40 s (72 k-points, 4 steps) and 62 s (36 k-points, 9 steps) on 16 vCPUs (Intel Xeon).", "r²SCAN+rVV10 single point with band energies, 3 runs (22 atoms, 36 k-points): from 32 s (bands at 30 k-points) to 41 s (bands at 140 k-points) on 16 vCPUs (Intel Xeon), summing to 1.9 min.", "Together these used 87 vCPU-minutes."]}}